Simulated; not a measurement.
{"formula": "CrCo3P4", "space_group": "Pm", "property": "band gap", "method": {"name": "HSE06, without phonons or spin–orbit coupling", "program": "dft", "known_error": "In our tests HSE06 closed several narrow gaps, of up to 0.3 eV, and an optical one of 0.75 eV. A zero can also be false where the real crystal has a lower symmetry."}, "notes": ["The run keeps the crystal's symmetry, so it could miss a gap that needs orbitals or charges to order.", "The remaining notes are on the crystal's structure and ground state.", "r²SCAN puts the magnetic metals Cr, Fe and Co too low in energy beside many of their compounds, so one that has been made can seem unstable, most of all where that element is among its competing phases."], "caution": "Some of these results are doubtful; see the notes after them.", "structure": {"cell": {"a": 5.082, "b": 3.19, "c": 5.669, "beta": 90.32}, "sites": [["Cr", "1a", 0, 0, 0], ["Co", "1a", 0.4966, 0, 0.1077], ["Co", "1b", 0.4976, 0.5, 0.5134], ["Co", "1b", 0.9989, 0.5, 0.6007], ["P", "1a", 0.182, 0, 0.3796], ["P", "1a", 0.6908, 0, 0.7262], ["P", "1b", 0.3072, 0.5, 0.8812], ["P", "1b", 0.7997, 0.5, 0.2341]], "relaxed_in": "r²SCAN", "starting_structure": "a calculated one, made by putting other elements into a structure from the Materials Project or the Crystallography Open Database and relaxing it with the learned potential PET-OMat"}, "values": {"band_gap_eV": 0.0, "sizes_of_the_largest_moments_within_atomic_spheres_μB": {"Cr": 1.64, "Co": 1.12}}, "ground_state": {"method": "r²SCAN", "program": "dft", "energy_above_hull_meV_per_atom": 21, "band_gap_eV": 0.0, "magnetic_order": "antiferromagnetic"}, "notes_on_the_results": {"notes": ["The moments change markedly in HSE06: one on Co is 1.12 μB, against 0.08 μB in r²SCAN.", "In a metal a hybrid usually overstates the moments of d electrons, so the larger moment needn't be the right one.", "HSE06's run for the gap ends with other moments than the ground state's: the net moment per formula unit goes from 0.00 to 0.66 μB and the moment on one Co goes from 0.08 to 1.12 μB.", "The remaining notes are on the crystal's structure and ground state.", "Only some starts reach its moments, and DFT often gives such a metal moments that the real one lacks, so this one's may not be real."]}, "run_times": {"this_property": ["HSE06 single point with band energies (16 atoms, 100 k-points, bands at 12 k-points, spin-polarised): 77 min on 16 vCPUs (AMD EPYC).", "HSE06 single point (16 atoms, 100 k-points, spin-polarised): 27 min on 16 vCPUs (AMD EPYC).", "Together these used 28 vCPU-hours."]}}